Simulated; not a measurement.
{"formula": "Mo3CrB4", "space_group": "Imm2", "property": "plasma frequency and Fermi velocity", "method": {"name": "r²SCAN", "program": "The DFT code and BoltzTraP2 26.3.1", "known_error": "In our tests on 28 metals, its plasma frequencies missed the measured ones by 13% in the median and were mostly too high, most of all in the magnets Fe and FeSn, at 1.7 and 2.6 times the measured."}, "notes": ["BoltzTraP2 interpolated the bands from 1012 irreducible k-points. The sums over the Fermi surface are at 300 K, without spin–orbit coupling, averaged over magnetic domains. The plasma frequency is Drude's, unscreened. All electrons are taken to have one mean free path λ, which isn't calculated. Correlations that make electrons heavier are left out.", "These are the figures of the magnetic order that is given, and can change much with that order.", "The remaining notes are on the crystal's structure and ground state.", "r²SCAN puts the magnetic metals Cr, Fe and Co too low in energy beside many of their compounds, so one that has been made can seem unstable, most of all where that element is among its competing phases.", "r²SCAN can give a metal moments that are too large, or that the real one lacks, and can choose the wrong order."], "structure": {"cell": {"a": 3.08, "b": 3.09, "c": 16.667}, "sites": [["Mo", "2a", 0, 0, 0], ["Mo", "2a", 0, 0, 0.3934], ["Mo", "2b", 0, 0.5, 0.6476], ["Cr", "2b", 0, 0.5, 0.2536], ["B", "2a", 0, 0, 0.5445], ["B", "2a", 0, 0, 0.8489], ["B", "2b", 0, 0.5, 0.1072], ["B", "2b", 0, 0.5, 0.7883]], "relaxed_in": "r²SCAN", "starting_structure": "a calculated one from the Open Quantum Materials Database"}, "values": {"plasma_frequency_eV": 2.73, "rms_fermi_velocity_1e5_m_per_s": 2.97, "resistivity_times_mean_free_path_1e-16_ohm_m2": 21.1, "lowest_plasma_frequency_eV": 2.52, "highest_plasma_frequency_eV": 2.9, "resistivity_times_mean_free_path_along_best_axis_1e-16_ohm_m2": 18.9, "resistivity_times_mean_free_path_along_worst_axis_1e-16_ohm_m2": 24.0}, "ground_state": {"method": "r²SCAN", "program": "dft", "energy_above_hull_meV_per_atom": 12, "magnetic_order": "antiferromagnetic"}, "notes_on_the_results": {"notes": ["The plasma frequency is 2.90 eV along a, 2.75 along c and 2.52 along b, with a root mean square of 2.73. On their own k-mesh, these sums have 0.32 states per eV and atom at the Fermi level.", "The resistivity times λ is 18.9 × 10⁻¹⁶ Ω m² along a, 21.1 along c and 24.0 along b, with a harmonic mean of 21.1."]}, "run_times": {"this_property": ["r²SCAN single point with band energies, 6 runs (16 atoms, 540 k-points, spin-polarised): from 53 s (bands at 183 k-points) to 93 s (bands at 506 k-points) on 16 vCPUs (AMD EPYC), summing to 7.7 min.", "BoltzTraP2, band interpolation and Boltzmann transport, 3 runs (16 atoms): from 6 s (14 bands, 183 irreducible k-points) to 8 s (16 bands, 1,012 irreducible k-points) on 4 vCPUs (AMD EPYC), summing to 20 s.", "Together these used 2.1 vCPU-hours."]}}